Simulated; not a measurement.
{"formula": "C10H21Br2N3", "space_group": "P2_1", "property": "orbital make-up of the electronic states", "method": {"name": "r²SCAN+rVV10, with Löwdin's projections of the states", "program": "our DFT code", "known_error": "In our tests on 61 crystals, our DFT code and VASP agreed within 0.05 eV on a centre and 1 point on a share nine times in ten, but another choice of orbitals often changes a share by 10 to 60% of itself, and typically moves a centre by 0.1 eV, or by 0.3 for an early metal's d and 0.7 for a metal's p."}, "notes": ["Our DFT code projects the states on free atoms' orbitals, made orthogonal by Löwdin's method, and our own script averages over energy, so counts and shares are approximate.", "A shell's centre is the mean energy of the middle 80% of its filled states, over all its element's atoms, and its marks are the means around their 10% and 90% points. Its count includes its share of the bonds, so a formally empty shell has one too.", "Energies are from the valence-band top, and states are counted down to −12 eV. A shell may have gaps between its marks, so its centre is a mean and needn't be a level. Weight in a distant band can pull a mark far out, and the centre too.", "The shares of the highest filled and the lowest empty state are means over any states that are degenerate with them. Those within 0.3 eV can differ, since a flatter band nearby can outweigh that state.", "The rest of the states lies in shells that aren't named, such as most elements' outer s, or in no orbital, as between the atoms.", "These states are calculated without spin–orbit coupling, which would split Br 4p.", "The remaining notes are on the crystal's structure and ground state.", "In a crystal of molecules, the gap in r²SCAN+rVV10 was typically 35 to 45% narrower than by G₀W₀ in our tests."], "caution": "Some of these results are doubtful; see the notes after them.", "structure": {"cell": {"a": 5.843, "b": 10.949, "c": 10.898, "beta": 93.66}, "sites": [["C", "2a", 0.0262, 0, 0.391], ["C", "2a", 0.0299, 0.4597, 0.1739], ["C", "2a", 0.1075, 0.794, 0.1081], ["C", "2a", 0.1124, 0.9391, 0.9277], ["C", "2a", 0.1648, 0.112, 0.3597], ["C", "2a", 0.1545, 0.917, 0.4841], ["C", "2a", 0.1714, 0.8839, 0.2096], ["C", "2a", 0.1881, 0.3181, 0.0633], ["C", "2a", 0.203, 0.5384, 0.5618], ["C", "2a", 0.4106, 0.3757, 0.2561], ["H", "2a", 0.0135, 0.5224, 0.249], ["H", "2a", 0.0173, 0.2275, 0.863], ["H", "2a", 0.0658, 0.1688, 0.2928], ["H", "2a", 0.0511, 0.8368, 0.5035], ["H", "2a", 0.1322, 0.3533, 0.7064], ["H", "2a", 0.1337, 0.4831, 0.7862], ["H", "2a", 0.1734, 0.5879, 0.4753], ["H", "2a", 0.1894, 0.969, 0.5686], ["H", "2a", 0.2033, 0.1639, 0.444], ["H", "2a", 0.2614, 0.7443, 0.0855], ["H", "2a", 0.2644, 0.9618, 0.1753], ["H", "2a", 0.2747, 0.9802, 0.9579], ["H", "2a", 0.2863, 0.8359, 0.2759], ["H", "2a", 0.2958, 0.5984, 0.6277], ["H", "2a", 0.31, 0.4589, 0.5458], ["H", "2a", 0.306, 0.2491, 0.0346], ["H", "2a", 0.3272, 0.0883, 0.3217], ["H", "2a", 0.3188, 0.8857, 0.4536], ["H", "2a", 0.3501, 0.3528, 0.3458], ["H", "2a", 0.4749, 0.8043, 0.773], ["H", "2a", 0.4973, 0.4641, 0.2613], ["N", "2a", 0.0097, 0.8508, 0.9953], ["N", "2a", 0.03, 0.4284, 0.7267], ["N", "2a", 0.2148, 0.383, 0.1668], ["Br", "2a", 0.3485, 0.19, 0.6907], ["Br", "2a", 0.3718, 0.5903, 0.9084]], "relaxed_in": "r²SCAN+rVV10", "starting_structure": "a measured one from the Crystallography Open Database"}, "values": {"filled_shells": {"C 2p": {"electrons_per_atom": 2.9, "centre_eV": -5.03, "lower_mark_eV": -8.6, "upper_mark_eV": -2.1}, "H 1s": {"electrons_per_atom": 0.6, "centre_eV": -5.32, "lower_mark_eV": -9.4, "upper_mark_eV": -3.1}, "N 2p": {"electrons_per_atom": 3.2, "centre_eV": -6.59, "lower_mark_eV": -10.5, "upper_mark_eV": -2.2}, "Br 4p": {"electrons_per_atom": 5.7, "centre_eV": -0.24, "lower_mark_eV": -0.6, "upper_mark_eV": 0.0}}, "shares_within_0.3_eV_of_the_valence_band_top_percent": {"Br 4p": 92, "C 2p": 4, "N 2p": 2, "H 1s": 1, "the rest": 1}, "shares_within_0.3_eV_of_the_conduction_band_bottom_percent": {"C 2p": 54, "N 2p": 33, "H 1s": 4, "Br 4p": 1, "the rest": 8}, "shares_of_the_highest_filled_state_percent": {"Br 4p": 93, "C 2p": 4, "N 2p": 1, "the rest": 1}, "shares_of_the_lowest_empty_state_percent": {"C 2p": 54, "N 2p": 32, "H 1s": 5, "Br 4p": 1, "the rest": 9}}, "ground_state": {"method": "r²SCAN+rVV10", "program": "our DFT code", "energy_above_hull_meV_per_atom": 123, "magnetic_order": "none"}, "notes_on_the_results": {"notes": ["What a shell has below the lowest energy that is counted, as in the 2s bands of N, O and F, is left out, so its count can be short. That limit may run through a band here, so the marks and centres of N 2p may depend on it."]}, "run_times": {"this_property": ["Our DFT code, r²SCAN+rVV10 single point with density of states (72 atoms, 45 k-points, 250-point k-mesh for the density of states): 2.6 min on 16 vCPUs (AMD EPYC)."]}}